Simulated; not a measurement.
{"formula": "LaMg7Cu5", "space_group": "Imm2", "property": "relaxed structure and formation energy", "method": {"name": "r²SCAN", "program": "dft", "known_error": "On alloys and other crystals with few anions or none in our tests, it missed measured formation enthalpies by 0.05 eV per atom and volumes by 1.5% on average. Its competing phases and elements may have used any of our builds. Put on one zero, their energies agreed within 0.13 meV per atom in nine of ten, but about one magnetic run in fifty ended in another state."}, "notes": ["A learned potential took the relaxation's first steps, and DFT finished it. No distortion of lower symmetry was looked for, except any that an order of spins or orbitals brings, so the crystal may be unstable against one.", "The hull is built from a list of measured and predicted phases of these elements, in the same method. Most of those were relaxed by a learned potential and then loosely by DFT, which in a few left the potential's cell as it was.", "In our tests the cohesive energies of 22 transition metals missed by 0.4 eV per atom on average, and a compound carries its elements' errors in proportion.", "The states at the Fermi level are averaged over about 0.1 eV.", "A label such as Mg1 counts that element's sites, in the structure's order.", "The formation energy is relative to double hcp La, hcp Mg and fcc Cu.", "Our list of phases has no other structure of this formula, so none was compared."], "structure": {"cell": {"a": 5.256, "b": 9.432, "c": 9.459}, "sites": [["La", "2a", 0, 0, 0], ["Mg", "2a", 0, 0, 0.3304], ["Mg", "2a", 0, 0, 0.6433], ["Mg", "2b", 0, 0.5, 0.259], ["Mg", "4d", 0, 0.2917, 0.4889], ["Mg", "4d", 0, 0.3472, 0.9682], ["Cu", "2b", 0, 0.5, 0.706], ["Cu", "8e", 0.2484, 0.2442, 0.2308]], "relaxed_in": "r²SCAN", "before_relaxation": {"source": "a calculated one from the Alexandria database", "space_group": "Imm2", "cell": {"a": 5.33, "b": 9.485, "c": 9.47}, "sites": [["La", "2a", 0, 0, 0], ["Mg", "2a", 0, 0, 0.3311], ["Mg", "2a", 0, 0, 0.6452], ["Mg", "2b", 0, 0.5, 0.2596], ["Mg", "4d", 0, 0.2928, 0.4887], ["Mg", "4d", 0, 0.3462, 0.9694], ["Cu", "2b", 0, 0.5, 0.7054], ["Cu", "8e", 0.2477, 0.2447, 0.2308]]}}, "values": {"formation_energy_eV_per_atom": -0.078, "energy_above_hull_meV_per_atom": 49, "cohesive_energy_eV_per_atom": 2.8, "band_gap_eV": 0.0, "states_at_fermi_level_per_eV_per_atom": 0.49, "unenhanced_sommerfeld_coefficient_mJ_per_K2_per_mol_of_atoms": 1.16, "density_g_per_cm3": 4.44, "volume_Å3_per_atom": 18.04, "magnetic_order": "none", "dimensions_of_bonding": 3, "is_polar": true, "nearest_neighbours_Å": {"Cu–Cu": 2.61, "Mg–Cu": 2.66, "Mg–Mg": 2.85, "La–Mg": 3.13}, "neighbours": {"La": "10 Mg at 3.13 to 3.48 Å and 10 Cu (2 at 3.27, 4 at 3.43 and 4 at 3.75 Å)", "Mg1": "6 Cu (4 at 2.81 and 2 at 2.88 Å), 7 Mg (1 at 2.96, 2 at 3.13 and 4 at 3.27 Å) and 1 La at 3.13 Å", "Mg2": "9 Mg at 2.85 to 3.42 Å, 4 Cu at 2.87 Å and 1 La at 3.37 Å", "Mg3": "4 Cu at 2.76 Å, 6 Mg (2 at 2.85, 2 at 2.93 and 2 at 3.11 Å) and 2 La at 3.48 Å [distorted icosahedron]", "Mg4": "5 Cu (2 at 2.66, 2 at 2.80 and 1 at 2.84 Å), 5 Mg at 2.93 to 3.13 Å and 2 La at 3.28 Å [distorted icosahedron]", "Mg5": "5 Cu (2 at 2.74, 1 at 2.87 and 2 at 2.97 Å), 8 Mg at 2.88 to 3.42 Å and 1 La at 3.29 Å", "Cu1": "4 Cu at 2.67 Å, 6 Mg (2 at 2.84, 2 at 2.87 and 2 at 2.88 Å) and 2 La at 3.27 Å [distorted icosahedron]", "Cu2": "3 Cu (1 at 2.61, 1 at 2.64 and 1 at 2.67 Å), 7 Mg at 2.66 to 2.97 Å and 2 La at 3.43 and 3.75 Å [icosahedron]"}, "lowest_mixture_of_other_formulas": [{"formula": "MgCu2", "space_group": "Fd-3m", "share_of_atoms": 0.462, "formation_energy_eV_per_atom": -0.126, "structure_is_from": "the Materials Project"}, {"formula": "LaMg3", "space_group": "Fm-3m", "share_of_atoms": 0.308, "formation_energy_eV_per_atom": -0.152, "structure_is_from": "the Materials Project"}, {"formula": "Mg2Cu", "space_group": "Fddd", "share_of_atoms": 0.231, "formation_energy_eV_per_atom": -0.095, "structure_is_from": "the Materials Project"}], "energy_above_that_mixture_meV_per_atom": 49}, "notes_on_the_results": {"notes": ["No lower state came from starting with parallel spins."]}, "run_times": {"relaxation_and_ground_state": ["The learned potential PET-MAD, first guess at the structure, which DFT may not use (13 atoms): 11 s on 4 vCPUs (Intel Xeon).", "r²SCAN single point, 4 runs (13 atoms): from 14 s (144 k-points, light settings) to 29 s (144 k-points, spin-polarised, light settings) on 4 vCPUs, summing to 97 s.", "r²SCAN single point (13 atoms, 384 k-points): 16 s on 16 vCPUs (AMD EPYC).", "r²SCAN relaxation (13 atoms, 160 k-points, 5 steps): 16 s on 16 vCPUs (AMD EPYC).", "r²SCAN single point with band energies (13 atoms, 180 k-points, bands at 204 k-points): 25 s on 16 vCPUs (AMD EPYC).", "Together these used 22 vCPU-minutes."]}}